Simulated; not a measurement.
{"formula": "KTaCl2F4", "space_group": "P4_2/mcm", "property": "spin–orbit splittings at the band edges", "method": {"name": "r²SCAN with spin–orbit coupling", "program": "dft", "known_error": "In our tests on 11 semiconductors with no atom heavier than tellurium, r²SCAN's split-off energies were typically 5% under the measured ones (in Carrier and Wei, arXiv:cond-mat/0403409), while its gaps are usually too narrow, and its spin splittings have had only one test against measurement (Sakano et al., arXiv:1205.3005)."}, "notes": ["The bands, and so the gap, were made self-consistent with spin–orbit coupling, with no atom moved.", "The crystal has an inversion, which with time reversal keeps every level twofold, so no band's spins are split.", "The remaining notes are on the crystal's structure and ground state.", "The gap of a halide in r²SCAN is typically 25 to 35% too narrow, by our tests.", "With spin–orbit coupling a gap in r²SCAN is usually too narrow, so it needn't be nearer the real one than the gap without."], "values": {"r²SCAN_gap_without_the_coupling_eV": 4.73, "r²SCAN_gap_with_the_coupling_eV": 4.62, "valence_top_at": "M", "conduction_bottom_at": "X", "valence_spin_splitting_meV": 0, "valence_spin_splitting_coefficient_α_eV_Å": 0, "conduction_spin_splitting_meV": 0, "conduction_spin_splitting_coefficient_α_eV_Å": 0}, "structure": {"cell": {"a": 5.742, "c": 10.461}, "sites": [["K", "2b", 0, 0, 0.25], ["Ta", "2c", 0.5, 0.5, 0], ["Cl", "4i", 0.2083, 0.2083, 0], ["F", "8o", 0.3341, 0.3341, 0.3718]], "relaxed_in": "r²SCAN", "starting_structure": "a calculated one, made by putting other elements into a structure from the Materials Project or the Crystallography Open Database and relaxing it with the learned potential PET-OMat"}, "ground_state": {"method": "r²SCAN", "program": "dft", "energy_above_hull_meV_per_atom": 18, "magnetic_order": "none"}, "notes_on_the_results": {"notes": ["Without the coupling, the conduction edge at X has three levels within 99 meV. With it, the second pair of levels there lies 71 meV higher than the first, and the third 250 meV higher. The closest fit to one threefold level has a split-off energy of 203 meV, with the reverse of the coupling's sign in p orbitals. That doesn't count as a value, since without the coupling another level lies only 23 meV beyond them, and may be among those pairs.", "Without the coupling, the valence edge isn't a threefold level that lies clear of the other bands, so it gets no split-off energy."]}, "run_times": {"this_property": ["r²SCAN+SOC single point with band energies (16 atoms, 36 k-points, with a search for the band edges over many further k-points): 6 s on 16 vCPUs (AMD EPYC)."]}}